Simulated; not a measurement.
{"material": "amorphous SiO₂/largely crystalline HfO₂ with an oxide layer of 75% Sr and 25% Nb", "family": "dipole layers between amorphous silica and largely crystalline hafnia", "design": {"dopant": "Nb", "codopant": "Sr", "share": 75}, "added_cations_1e14_per_cm2": {"Nb": 1.81, "Sr": 5.44}, "method": "Learned potentials made this structure. NEP89 quenched the two films, and PET-MAD relaxed them, and then, with every mass set to 25 u, melted the middle of the stack at 5000 K, held it at 3200 K for 4.5 ps, cooled it to 1400 K in 9 ps and then to 100 K, and relaxed it. r²SCAN at 500 eV (PAW, Γ point, dipole correction) then relaxed it for up to 12 steps, towards 0.12 eV/Å. Atoms tagged 0 stayed where the potentials put them, and those tagged 2 moved as one body. The undoped stacks' and crystalline oxides' values were calculated beforehand in the DFT code, with the same PAW files. A threshold shift is the vacuum step of a blank, which is the same stack with a layer of HfO₂, less this stack's.", "check_against_measurements": "This method missed its check: for six elements, differences between mean shifts were 0.32 V off, where 0.25 was allowed and predicting no change gives 0.44. That supports a large change's direction, and not its size. The other quantities are unchecked. No measured shift was compared for Nb. Measured with Sr alone, in other stacks: the most negative of five caps of unknown dose (Kirsch et al., Applied Physics Letters, 2008), whose shifts were 0.25 to 0.6 V in size (Sivasubramani et al., VLSI Symposium 2007).", "limits": "There is no silicon channel, gate metal or fixed charge, and the layer was put at the interface by hand. The potentials have no explicit long-range electrostatics. PET-MAD's energies favour large dipoles more than r²SCAN's do, so it probably exaggerates differences between layers. The slab's free faces can set its gap. The melt's height is fixed by an assumed volume for each oxide, which the added thickness mostly repeats.", "note": "This is one small glass. Its step scatters from glass to glass by 0.6 to 1.2 V, depending on the layer, so only the mean of many is a prediction. A state's shares are as the DFT code divides it among the atoms, and another division would give other shares.", "zero_of_the_shifts": "The blank only adds HfO₂ to HfO₂, which should shift nothing, yet its vacuum step lies 0.26 ± 0.05 V from that of the stack with no layer, for an unknown cause. So the zero of these shifts is unsure by about that much, and those from the blank were mostly more negative than the measured ones.", "threshold_shift_of_all_cells_V": {"mean": -0.974, "standard_error": 0.083, "cells": 128, "mean_from_the_stack_with_no_layer": -0.709}, "r2SCAN": {"vacuum_step_hafnia_less_silica_eV": -0.754, "slab_gap_eV": 3.434, "highest_filled_state_shares": {"Si": 0.03, "O": 0.94, "Hf": 0.01, "Sr": 0.02, "Nb": 0.0}, "lowest_empty_state_shares": {"Si": 0.03, "O": 0.33, "Hf": 0.03, "Sr": 0.01, "Nb": 0.61}, "threshold_shift_V": -0.786, "largest_force_left_eV_per_angstrom": 0.108, "dopants": {"Nb": {"effective_coordination_number": 4.6, "oxygen_bond_angstrom": 1.915, "share_of_its_oxygens_on_Si": 0.4, "share_of_its_oxygens_on_Hf": 0.5}, "Sr": {"effective_coordination_number": 5.37, "oxygen_bond_angstrom": 2.545, "share_of_its_oxygens_on_Si": 0.43, "share_of_its_oxygens_on_Hf": 0.61}}, "Si_O_Si_bridges": 41, "oxygens_on_one_Si": 14, "O_O_bonds": 0}, "structure_from_the_learned_potentials": {"cell_angstrom": [10.5, 10.5, 30.0], "elements": "Si O Si O O O O Si Si Si O Si Si O O O O O Si O O O Si Si O O Si O O Si Si O Si O O O O O Si O O Si O O O O O Si Si O O O O Si Si O O O O O O Si Si O O O O Si O Si O O O Hf Hf O Hf Hf O Hf Hf O O O O O O O O O Hf Hf Hf O O O O O O O Hf Hf Hf Hf O O O O Hf O O O Hf O O Hf O O O O O Hf O O O O O Hf O O O O Hf O Hf Hf Hf Hf O O O O O Hf O Sr Sr O O O O O Nb Sr Sr O O O Sr Sr Nb O O", "tags": "1111100100001101100111010101011000010011100001010010110000011100101110112221112112112111112221111212111212121111121222121121221211121111121112211111111111111111111", "positions_angstrom": [[6.372, 6.899, 9.873], [10.221, 9.998, 12.465], [1.953, 4.368, 10.999], [3.477, 1.311, 12.477], [7.3, 0.384, 10.16], [4.228, 0.771, 6.281], [3.615, 0.023, 8.636], [10.138, 6.153, 10.392], [8.544, 1.323, 6.397], [1.654, 8.799, 6.901], [7.317, 7.693, 6.378], [6.32, 3.353, 6.433], [0.462, 5.819, 15.146], [7.169, 3.28, 10.342], [10.498, 6.438, 8.822], [0.288, 5.25, 16.641], [9.159, 4.85, 10.494], [3.289, 8.769, 6.732], [4.272, 9.977, 7.251], [6.595, 8.427, 10.24], [1.475, 0.752, 14.052], [2.057, 6.409, 15.011], [1.027, 1.058, 6.112], [5.838, 3.035, 9.448], [3.034, 5.487, 8.298], [4.867, 2.053, 10.282], [7.544, 6.204, 7.021], [9.608, 7.307, 11.34], [8.376, 9.32, 8.261], [4.92, 1.46, 11.808], [7.74, 4.526, 11.167], [3.107, 3.1, 7.407], [0.102, 6.146, 7.243], [7.594, 2.522, 5.848], [7.888, 10.376, 5.981], [10.394, 1.984, 11.939], [9.104, 5.886, 6.714], [1.35, 9.315, 8.443], [2.959, 0.178, 13.539], [9.831, 0.074, 10.04], [1.951, 3.529, 12.35], [2.081, 4.222, 7.942], [1.308, 1.248, 7.718], [0.946, 4.78, 6.935], [2.177, 1.953, 5.334], [1.671, 0.558, 10.421], [8.712, 1.345, 8.041], [6.742, 9.726, 11.151], [7.343, 9.203, 6.981], [6.665, 4.953, 6.441], [7.814, 4.288, 12.79], [1.139, 9.95, 5.854], [5.467, 10.414, 11.814], [4.051, 5.515, 9.527], [8.544, 0.18, 9.165], [5.803, 9.532, 7.373], [6.145, 2.661, 7.912], [0.892, 7.412, 6.593], [7.179, 6.339, 8.6], [6.831, 5.927, 11.125], [1.609, 3.75, 9.486], [0.229, 0.594, 11.257], [2.012, 0.276, 8.829], [4.918, 3.121, 5.596], [3.426, 5.073, 10.938], [10.025, 1.533, 5.752], [2.904, 9.208, 12.995], [8.744, 10.064, 13.247], [5.227, 4.49, 9.232], [3.613, 2.255, 6.107], [4.774, 6.936, 9.634], [7.723, 9.141, 12.316], [2.15, 9.725, 22.817], [9.156, 8.054, 23.947], [0.417, 5.617, 22.339], [9.099, 9.812, 18.982], [9.166, 2.727, 21.724], [2.108, 0.738, 16.208], [9.166, 4.628, 22.844], [3.844, 4.75, 18.83], [5.722, 8.016, 20.055], [7.407, 6.809, 24.075], [6.215, 7.217, 18.359], [7.419, 3.687, 21.341], [5.655, 1.662, 23.521], [5.82, 2.442, 12.724], [9.206, 7.107, 18.425], [7.506, 6.409, 20.457], [0.41, 6.498, 20.456], [1.909, 4.383, 19.059], [3.898, 0.326, 23.354], [7.399, 0.326, 23.366], [5.654, 8.062, 23.94], [3.735, 9.093, 20.182], [3.895, 3.749, 21.091], [1.708, 9.124, 16.157], [4.349, 8.208, 16.159], [3.909, 9.248, 24.657], [1.77, 7.368, 18.288], [9.157, 1.658, 23.537], [0.274, 0.564, 19.544], [0.641, 2.708, 13.699], [4.046, 0.555, 19.506], [3.917, 5.62, 22.337], [3.875, 6.38, 20.277], [2.156, 1.662, 23.519], [9.251, 4.501, 18.936], [2.146, 7.155, 22.14], [0.362, 5.541, 18.642], [3.998, 1.217, 21.549], [7.409, 9.007, 20.627], [5.749, 9.878, 18.97], [2.135, 2.654, 21.646], [5.667, 4.634, 22.834], [5.655, 1.9, 19.632], [0.396, 0.324, 23.364], [5.647, 7.154, 22.135], [3.907, 6.807, 24.078], [9.183, 1.802, 19.765], [0.402, 9.244, 24.666], [3.58, 5.826, 17.191], [7.445, 0.435, 19.551], [7.396, 9.247, 24.666], [7.348, 1.163, 21.517], [2.166, 4.632, 22.836], [0.407, 6.803, 24.084], [7.343, 1.286, 17.664], [7.422, 5.618, 22.337], [0.417, 3.701, 21.328], [7.95, 0.972, 13.099], [6.393, 2.48, 15.397], [5.656, 9.727, 22.805], [7.538, 5.674, 18.514], [0.594, 9.134, 20.309], [6.207, 2.969, 17.623], [9.164, 8.055, 20.216], [5.671, 2.725, 21.697], [2.153, 8.057, 23.946], [8.644, 9.464, 14.705], [2.155, 1.462, 19.826], [0.37, 1.198, 21.576], [9.16, 7.151, 22.139], [9.15, 9.721, 22.82], [2.17, 7.854, 20.221], [9.216, 2.633, 14.604], [5.632, 10.217, 16.308], [3.457, 4.15, 15.343], [0.319, 4.705, 14.025], [4.265, 3.262, 17.408], [3.781, 0.434, 14.943], [0.501, 0.752, 17.53], [1.031, 5.716, 11.138], [7.43, 2.612, 13.876], [9.825, 8.899, 16.696], [9.581, 2.843, 17.06], [3.553, 0.501, 17.592], [5.934, 4.476, 19.048], [10.036, 7.086, 14.819], [1.18, 7.774, 12.766], [8.226, 6.88, 13.258], [2.768, 7.537, 16.496], [7.448, 4.378, 16.944], [1.603, 2.669, 15.623]]}, "structure_after_r2SCAN": {"cell_angstrom": [10.5, 10.5, 30.0], "elements": "Si O Si O O O O Si Si Si O Si Si O O O O O Si O O O Si Si O O Si O O Si Si O Si O O O O O Si O O Si O O O O O Si Si O O O O Si Si O O O O O O Si Si O O O O Si O Si O O O Hf Hf O Hf Hf O Hf Hf O O O O O O O O O Hf Hf Hf O O O O O O O Hf Hf Hf Hf O O O O Hf O O O Hf O O Hf O O O O O Hf O O O O O Hf O O O O Hf O Hf Hf Hf Hf O O O O O Hf O Sr Sr O O O O O Nb Sr Sr O O O Sr Sr Nb O O", "tags": "1111100100001101100111010101011000010011100001010010110000011100101110112221112112112111112221111212111212121111121222121121221211121111121112211111111111111111111", "positions_angstrom": [[6.388, 6.96, 9.862], [10.278, 10.08, 12.487], [2.017, 4.426, 10.942], [3.547, 1.444, 12.323], [7.304, 0.423, 10.144], [4.228, 0.771, 6.281], [3.615, 0.023, 8.636], [10.181, 6.193, 10.39], [8.544, 1.323, 6.397], [1.654, 8.799, 6.901], [7.317, 7.693, 6.378], [6.32, 3.353, 6.433], [0.867, 6.026, 14.932], [7.228, 3.373, 10.312], [10.498, 6.438, 8.822], [0.823, 5.542, 16.464], [9.213, 4.896, 10.47], [3.289, 8.769, 6.732], [4.272, 9.977, 7.251], [6.586, 8.484, 10.245], [1.675, 0.838, 13.994], [2.455, 6.562, 14.686], [1.027, 1.058, 6.112], [5.899, 3.102, 9.429], [3.034, 5.487, 8.298], [4.955, 2.108, 10.251], [7.544, 6.204, 7.021], [9.672, 7.364, 11.321], [8.376, 9.32, 8.261], [5.04, 1.567, 11.786], [7.785, 4.629, 11.132], [3.107, 3.1, 7.407], [0.102, 6.146, 7.243], [7.594, 2.522, 5.848], [7.888, 10.376, 5.981], [10.472, 2.062, 11.922], [9.104, 5.886, 6.714], [1.35, 9.315, 8.443], [3.147, 0.289, 13.405], [9.82, 0.103, 10.065], [2.068, 3.596, 12.284], [2.081, 4.222, 7.942], [1.308, 1.248, 7.718], [0.946, 4.78, 6.935], [2.177, 1.953, 5.334], [1.675, 0.558, 10.412], [8.712, 1.345, 8.041], [6.778, 9.774, 11.161], [7.343, 9.203, 6.981], [6.665, 4.953, 6.441], [7.92, 4.416, 12.754], [1.139, 9.95, 5.854], [5.55, 10.508, 11.853], [4.099, 5.556, 9.476], [8.544, 0.18, 9.165], [5.803, 9.532, 7.373], [6.145, 2.661, 7.912], [0.892, 7.412, 6.593], [7.179, 6.339, 8.6], [6.855, 6.001, 11.114], [1.624, 3.756, 9.475], [0.245, 0.657, 11.251], [2.012, 0.276, 8.829], [4.918, 3.121, 5.596], [3.494, 5.116, 10.889], [10.025, 1.533, 5.752], [3.102, 9.316, 12.88], [8.789, 10.12, 13.233], [5.279, 4.546, 9.174], [3.613, 2.255, 6.107], [4.792, 6.991, 9.581], [7.794, 9.191, 12.293], [2.73, 10.168, 22.55], [9.736, 8.496, 23.68], [0.997, 6.06, 22.072], [9.651, 10.196, 18.755], [9.739, 3.167, 21.459], [2.55, 0.944, 16.056], [9.746, 5.07, 22.577], [4.368, 5.141, 18.603], [6.287, 8.43, 19.778], [7.987, 7.251, 23.808], [6.802, 7.655, 18.061], [7.994, 4.13, 21.08], [6.235, 2.104, 23.254], [5.948, 2.554, 12.687], [9.776, 7.48, 18.163], [8.063, 6.844, 20.18], [0.975, 6.925, 20.2], [2.453, 4.752, 18.892], [4.478, 0.769, 23.087], [7.979, 0.768, 23.098], [6.234, 8.505, 23.673], [4.287, 9.517, 19.922], [4.474, 4.185, 20.823], [2.174, 9.342, 15.977], [4.8, 8.412, 15.712], [4.489, 9.691, 24.39], [2.372, 7.652, 18.028], [9.737, 2.1, 23.27], [0.838, 0.938, 19.331], [0.841, 2.814, 13.645], [4.6, 0.965, 19.258], [4.497, 6.063, 22.07], [4.466, 6.812, 20.007], [2.736, 2.104, 23.252], [9.768, 4.898, 18.744], [2.726, 7.598, 21.873], [0.91, 5.897, 18.437], [4.568, 1.657, 21.282], [7.961, 9.425, 20.376], [6.305, 10.288, 18.708], [2.706, 3.093, 21.373], [6.247, 5.077, 22.567], [6.237, 2.303, 19.388], [0.976, 0.766, 23.097], [6.228, 7.597, 21.868], [4.487, 7.249, 23.811], [9.754, 2.199, 19.505], [0.982, 9.686, 24.398], [4.091, 6.09, 16.868], [8.01, 0.836, 19.308], [7.976, 9.689, 24.398], [7.927, 1.602, 21.256], [2.746, 5.074, 22.568], [0.987, 7.246, 23.817], [7.906, 1.69, 17.423], [8.002, 6.061, 22.07], [0.988, 4.141, 21.076], [8.007, 1.028, 13.138], [6.548, 2.821, 15.303], [6.236, 10.169, 22.538], [8.078, 6.055, 18.256], [1.179, 9.527, 20.042], [6.7, 3.329, 17.441], [9.72, 8.452, 19.948], [6.251, 3.165, 21.441], [2.733, 8.5, 23.678], [8.677, 9.491, 14.685], [2.714, 1.867, 19.559], [0.947, 1.645, 21.318], [9.74, 7.593, 21.872], [9.73, 10.164, 22.552], [2.753, 8.241, 19.927], [9.388, 2.731, 14.52], [6.09, 10.42, 16.078], [3.934, 4.243, 15.145], [0.471, 4.824, 13.966], [4.726, 3.561, 17.324], [4.113, 0.612, 14.702], [0.968, 1.052, 17.322], [1.098, 5.767, 11.087], [7.62, 2.756, 13.807], [10.274, 9.225, 16.463], [10.064, 3.175, 16.926], [4.059, 0.778, 17.36], [6.463, 4.9, 18.809], [10.461, 7.319, 14.611], [1.375, 7.933, 12.506], [8.43, 6.961, 13.36], [3.243, 7.73, 16.138], [7.961, 4.729, 16.703], [1.996, 2.868, 15.425]]}, "run_times": ["melt and quench of 2 cells with the learned potential PET-MAD, 64 runs (163 atoms): 3,030 to 8,620 s each on 4 vCPUs (AMD EPYC, Intel Xeon).", "r²SCAN relaxation, 128 runs (163 atoms): 146 to 1,236 s each on 16 vCPUs (AMD EPYC, Intel Xeon).", "HSE06 single point, 4 runs (163 atoms): 432 to 804 s each on 16 vCPUs (AMD EPYC)."]}